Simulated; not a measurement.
{"formula": "Li2Nd2Si3", "space_group": "Cmcm", "property": "surface energy and work function", "of": {"face": "(1 0 0)", "termination": "Li2Nd2Si3, with Li2Nd2Si3 at 2.21 Å beneath it as cut"}, "method": {"name": "r²SCAN on a slab", "program": "our DFT code", "known_error": "In our r²SCAN tests, work functions were 0.2 eV too low on average and up to 0.7 (37 faces of 16 crystals), and five elements' mean surface energies within 21% of measurement; compounds' are untested."}, "notes": ["The surface stress is rough: in our test on one face of a metal, it went from 0.8 to 1.9 N/m with the mesh and the thickness.", "The cut breaks 22.1 Nd–Si (3.13 to 3.23 Å), 12.7 Li–Nd (3.11 to 3.59 Å) and 6.3 Li–Si (2.62 Å) bonds per nm², for the two new faces together.", "The slab is bare and stoichiometric. A learned potential (PET-OMat) chose its cut and starting positions, from which r²SCAN relaxed it. A reconstruction may have been missed, and no other thickness was tried.", "The remaining notes are on the crystal's structure and ground state.", "Nd is calculated as trivalent, with its 4f electrons held in the core, so their moment and levels are left out. Its PAW file is pslibrary's, regenerated with an added f projector that was set by agreement with VASP."], "structure": {"cell": {"a": 4.412, "b": 18.525, "c": 6.825}, "sites": [["Li", "8f", 0, 0.1887, 0.0605], ["Nd", "4c", 0, 0.3416, 0.25], ["Nd", "4c", 0, 0.5525, 0.25], ["Si", "4c", 0, 0.7197, 0.25], ["Si", "8f", 0, 0.0574, 0.5759]], "relaxed_in": "r²SCAN", "starting_structure": "a calculated one from the Materials Project", "slab": {"atoms": 70, "thickness_A": 11.0, "surface_cell": {"a": 6.82, "b": 18.52, "gamma": 90.0}}}, "values": {"surface_energy_J_per_m2": 1.34, "work_function_eV": 3.57, "tensile_surface_stress_averaged_over_directions_N_per_m": 0.1, "outer_atoms_move_out_from_slab_middle_A": {"Si": {"least": -0.17, "greatest": 0.04}, "Li": 0.23, "Nd": -0.15}}, "ground_state": {"method": "r²SCAN", "program": "our DFT code", "energy_above_hull_meV_per_atom": 0, "magnetic_order_without_4f_moments": "none"}, "run_times": {"this_property": ["The learned potential PET-OMat, first guess at the structure, which DFT may not use (14 atoms): 7 s on 4 vCPUs (Intel Xeon).", "The learned potential PET-OMat, screening and relaxations of candidate slabs, 4 runs (at most 112 atoms): from 70 s (1 face) to 6.0 min (14 faces) on 16 vCPUs (AMD EPYC), summing to 10 min.", "Our DFT code, r²SCAN relaxation in a fixed cell, 4 runs (cell with vacuum): from 29 s (28 atoms, 54 k-points, 5 steps) to 49 s (56 atoms, 30 k-points, 5 steps) on 16 vCPUs, summing to 2.5 min.", "Our DFT code, r²SCAN single point, 8 runs: from 14 s (14 atoms, 720 k-points) to 72 s (56 atoms, 56 k-points, cell with vacuum) on 16 vCPUs (AMD EPYC), summing to 5.0 min.", "Together these used 4.7 vCPU-hours.", "These runs were for 4 cuts of its faces together."]}}